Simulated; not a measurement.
{"formula": "SrRu4Sb12", "space_group": "Im-3", "property": "vacancy", "of": {"defect": "Sb vacancy", "charge": 0}, "method": {"name": "r²SCAN supercell, relaxed in a fixed cell", "program": "dft", "known_error": "In 25 pure metals the vacancy's energy was 0.3 eV from the measured one on average and up to 1.1 eV off; no alloy or metallic compound was checked, and of magnetic compounds only two oxides, whose O vacancies were 0.3 and 0.9 eV too high."}, "notes": ["It is in a supercell of 51 atoms that repeats every 9.4 Å.", "In the compound the chemical potential of Sb is at most its element's, and wherever it is lower, the vacancy costs less by as much.", "The values leave out spin–orbit coupling."], "structure": {"cell": {"a": 9.355}, "sites": [["Sr", "2a", 0, 0, 0], ["Ru", "8c", 0.25, 0.25, 0.25], ["Sb", "24g", 0, 0.1586, 0.3433]], "relaxed_in": "r²SCAN", "starting_structure": "a calculated one from the Materials Project"}, "values": {"formation_energy_with_its_atom_put_in_its_element_eV": 2.39, "the_same_with_no_atom_moved_eV": 2.9, "element_as": "rhombohedral Sb (space group R-3m)", "change_of_net_moment_muB": 0.0}, "ground_state": {"method": "r²SCAN", "program": "dft", "energy_above_hull_meV_per_atom": 0, "magnetic_order": "none"}, "notes_on_the_results": {"notes": ["Relaxing moves the nearest atoms: 2 Ru by 0.12 Å outwards; 2 Sb by 0.26 Å outwards.", "A learned potential (PET-OMat) gave DFT its first guess, and found no other low minimum by pushing the atoms around this vacancy."]}, "run_times": {"this_property": ["The learned potential PET-OMat, relaxations of a supercell with a vacancy (50 atoms, 1 defect position): 33 s on 16 vCPUs (AMD EPYC).", "r²SCAN relaxation in a fixed cell, 2 runs (15 k-points, 5 steps): 54 s (50 atoms) and 63 s (51 atoms) on 16 vCPUs (AMD EPYC).", "r²SCAN single point, 5 runs: from 23 s (17 atoms, 432 k-points) to 3.0 min (50 atoms, 144 k-points) on 16 vCPUs (AMD EPYC), summing to 6.7 min.", "r²SCAN single point (17 atoms, 45 k-points): 16 s on 4 vCPUs (AMD EPYC).", "Together these used 2.5 vCPU-hours.", "Its runs, timed or not, include those on the perfect crystal, but not any shared ones behind its element's energy."]}}